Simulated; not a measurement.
{"formula": "C15H10O2", "space_group": "P-1", "property": "relaxed structure and formation energy", "method": {"name": "r²SCAN+rVV10", "program": "dft", "known_error": "On molecular and organic crystals with hydrogen in our tests, none with a Hubbard U, it put 14 formation energies 0.1 eV per atom below their measured enthalpies, and made volumes 5% too small, on average. Its competing phases and elements may have used any of our builds. Put on one zero, their energies agreed within 0.13 meV per atom in nine of ten, but about one magnetic run in fifty ended in another state."}, "notes": ["The hull is built from a list of measured and predicted phases of these elements, in the same method. Most of those were relaxed by a learned potential and then loosely by DFT, which in a few left the potential's cell as it was.", "The formation energy leaves out zero-point energy, which matters with so much hydrogen.", "The cohesive energy is relative to free atoms, and not to free molecules.", "An organic compound can lie far above the hull and still keep, since its bonds change only over high barriers.", "The groups are judged by their atoms' distances, and leave out bonds to metals.", "A label such as C1 counts that element's sites, in the structure's order.", "The formation energy is relative to graphite, H₂ molecules and O₂ molecules.", "Our list of phases has no other structure of this formula, so none was compared.", "In a crystal of molecules, the gap in r²SCAN+rVV10 was typically 35 to 45% narrower than by G₀W₀ in our tests."], "values": {"formation_energy_eV_per_atom": -0.105, "energy_above_hull_meV_per_atom": 204, "cohesive_energy_eV_per_atom": 5.46, "band_gap_eV": 2.15, "gap_is_direct": false, "least_direct_gap_eV": 2.18, "density_g_per_cm3": 1.43, "volume_Å3_per_atom": 9.54, "magnetic_order": "none", "covalent_groups_of_non_metals_per_formula_unit": {"C15H10O2": 1}, "dimensions_of_bonding": 0, "is_polar": false, "nearest_neighbours_Å": {"C–H": 1.08, "C–O": 1.21, "C–C": 1.35}, "neighbours": {"C1, C2, C3, C6, C7, C8, C10, C11, C12 and C13": "1 H at 1.08 to 1.09 Å and 2 C at 1.35 to 1.44 Å (C–C–C 117 to 131°)", "C4, C9 and C15": "3 C at 1.39 to 1.45 Å", "C5": "2 O at 1.21 and 1.39 Å and 1 C at 1.45 Å", "C14": "2 C at 1.35 and 1.45 Å and 1 O at 1.39 Å", "H1, H2, H3, H4, H5, H6, H7, H8, H9 and H10": "1 C at 1.08 to 1.09 Å", "O1": "1 C at 1.21 Å", "O2": "2 C at 1.39 Å (110° apart)"}, "lowest_mixture_of_other_formulas": [{"formula": "C", "share_of_atoms": 0.5}, {"formula": "CH4", "space_group": "I-43m", "share_of_atoms": 0.278, "formation_energy_eV_per_atom": -0.258, "structure_is_from": "the Materials Project"}, {"formula": "H2O", "space_group": "R-3", "share_of_atoms": 0.222, "formation_energy_eV_per_atom": -1.067, "structure_is_from": "the Materials Project"}], "energy_above_that_mixture_meV_per_atom": 204}, "measured": ["Measured at an unlisted temperature: a = 7.036 Å, b = 8.662 Å, c = 9.299 Å, α = 95.07°, β = 94.51° and γ = 97.72° (Ray et al., RSC Adv., 2014; COD 7218087). The relaxed volume is 7.6% smaller. In the measured cell, the relaxed fractional coordinates put every atom but H within 0.11 Å of its measured place, and every H within 0.27 Å. A measured place of H is often rough, above all where it was found with X-rays, which hardly see H and put it too near the atom that it is bonded to.", "Measured: volume 9.78 Å³/atom (296 K, diffraction)."], "structure": {"cell": {"a": 6.866, "b": 8.41, "c": 9.042, "alpha": 93.36, "beta": 92.9, "gamma": 98.24}, "sites": [["C", "2i", 0.0326, 0.4077, 0.169], ["C", "2i", 0.0254, 0.7213, 0.9335], ["C", "2i", 0.1046, 0.4977, 0.7815], ["C", "2i", 0.2224, 0.7593, 0.9899], ["C", "2i", 0.2534, 0.041, 0.7187], ["C", "2i", 0.2634, 0.8063, 0.5247], ["C", "2i", 0.2666, 0.8918, 0.1011], ["C", "2i", 0.3007, 0.5349, 0.835], ["C", "2i", 0.3417, 0.9155, 0.641], ["C", "2i", 0.34, 0.176, 0.3605], ["C", "2i", 0.3602, 0.6638, 0.9377], ["C", "2i", 0.3866, 0.7042, 0.4671], ["C", "2i", 0.4179, 0.2865, 0.4761], ["C", "2i", 0.4324, 0.9463, 0.1855], ["C", "2i", 0.4643, 0.075, 0.3012], ["H", "2i", 0.0829, 0.2082, 0.0243], ["H", "2i", 0.059, 0.3931, 0.7053], ["H", "2i", 0.1145, 0.806, 0.4785], ["H", "2i", 0.1865, 0.4363, 0.2075], ["H", "2i", 0.1438, 0.9544, 0.1267], ["H", "2i", 0.1869, 0.1661, 0.3211], ["H", "2i", 0.3328, 0.6184, 0.375], ["H", "2i", 0.3245, 0.3661, 0.5255], ["H", "2i", 0.4078, 0.4606, 0.7976], ["H", "2i", 0.513, 0.6909, 0.9783], ["O", "2i", 0.0928, 0.0826, 0.7052], ["O", "2i", 0.3951, 0.1205, 0.8234]], "relaxed_in": "r²SCAN+rVV10", "before_relaxation": {"source": "a measured one from the Crystallography Open Database", "space_group": "P-1", "cell": {"a": 7.036, "b": 8.662, "c": 9.299, "alpha": 95.07, "beta": 94.51, "gamma": 97.72}, "sites": [["C", "2i", 0.0197, 0.4048, 0.1669], ["C", "2i", 0.0345, 0.721, 0.9361], ["C", "2i", 0.1146, 0.5071, 0.785], ["C", "2i", 0.2257, 0.7613, 0.9928], ["C", "2i", 0.2581, 0.0363, 0.7197], ["C", "2i", 0.2653, 0.8081, 0.5243], ["C", "2i", 0.2695, 0.8924, 0.1055], ["C", "2i", 0.3047, 0.5452, 0.8382], ["C", "2i", 0.3443, 0.915, 0.6397], ["C", "2i", 0.3469, 0.1746, 0.3643], ["C", "2i", 0.3613, 0.671, 0.9414], ["C", "2i", 0.3832, 0.7092, 0.4667], ["C", "2i", 0.4263, 0.2818, 0.4782], ["C", "2i", 0.4307, 0.9479, 0.1878], ["C", "2i", 0.4659, 0.0753, 0.3047], ["H", "2i", 0.0578, 0.22, 0.0317], ["H", "2i", 0.0771, 0.4215, 0.7163], ["H", "2i", 0.1378, 0.8033, 0.4872], ["H", "2i", 0.1479, 0.4299, 0.2038], ["H", "2i", 0.1665, 0.9464, 0.1224], ["H", "2i", 0.2187, 0.1688, 0.3286], ["H", "2i", 0.3344, 0.6351, 0.3895], ["H", "2i", 0.35, 0.3503, 0.5195], ["H", "2i", 0.3957, 0.4858, 0.8045], ["H", "2i", 0.4901, 0.6959, 0.9769], ["O", "2i", 0.1002, 0.0739, 0.7082], ["O", "2i", 0.3978, 0.1155, 0.823]]}}, "notes_on_the_results": {"notes": ["DFT reaches this structure both by itself and after a learned potential has taken the relaxation's first steps. No distortion of lower symmetry was looked for, except any that an order of spins or orbitals brings, so the crystal may be unstable against one.", "Its volume ends 8% smaller than in the measured structure from which it began. The calculation leaves out thermal and zero-point expansion.", "The strongest bonds, judged by their lengths, form separate C₁₅H₁₀O₂ groups, and the shortest contact between those is H–H at 2.19 Å. Between atoms other than H it is C–O at 3.12 Å.", "No moments survive from a start with parallel spins.", "The band gap is indirect, from the zone-boundary point k = (0, 0.5, 0) to the zone-boundary point k = (0, 0, 0.5). The least direct gap lies at the zone-boundary point k = (0, 0.5, 0). Here k is in the reciprocal axes of the conventional cell."]}, "run_times": {"relaxation_and_ground_state": ["The learned potential PET-MAD, first guess at the structure, which DFT may not use (54 atoms): 38 s on 4 vCPUs (AMD EPYC).", "r²SCAN+rVV10 single point, 2 runs (54 atoms, spin-polarised): 23 s (20 k-points) and 56 s (24 k-points) on 16 vCPUs (Intel Xeon).", "r²SCAN+rVV10 relaxation, 4 runs (54 atoms): from 11 s (80 k-points, 2 steps) to 49 s (20 k-points, 14 steps) on 16 vCPUs, summing to 95 s.", "r²SCAN+rVV10 single point with band energies, 3 runs (54 atoms, 24 k-points): from 14 s (bands at 30 k-points) to 40 s (bands at 84 k-points) on 16 vCPUs (Intel Xeon), summing to 87 s.", "Together these used 72 vCPU-minutes."]}}